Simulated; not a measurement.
{"title": "Cl₂ breaking its Cl–Cl bond, on bare hexagonal La₂O₃(0001)", "sort": "an etchant's dissociation", "process": "chemical etching, by neutral molecules or atoms in a vacuum, with no ions, light or solvent", "equation": "the surface + Cl₂(g) → Cl (on 1 La) + Cl (on 2 La and 1 O)", "notation": "A star marks an atom that is bound to the rest of the solid, a dot a dangling bond, and (g) one molecule or atom in the gas.", "surface": "bare hexagonal La₂O₃(0001).", "molecules": ["Cl₂, chlorine"], "series": [{"series": "A molecule breaks one of its bonds on a bare surface (the surface: bare hexagonal La₂O₃(0001))", "what_changes": "the etchant", "here": "Cl₂"}, {"series": "A molecule breaks one of its bonds on a bare surface (the etchant: Cl₂)", "what_changes": "the surface and its site", "here": "bare hexagonal La₂O₃(0001)"}], "method": {"slab": "The slab was cut from the bulk crystal, with 2 layers of five planes, of which the lowest is held. Its back is bare and relaxed. For this record DFT relaxed all but the 45 held atoms of the slab's 90 (La₃₆O₅₄), in a periodic cell of 11.79 by 11.79 Å at 120° (1.20 nm²) that is 27.5 Å high. The cell's sides and the held atoms' places were set beforehand, with our DFT code, another plane-wave PAW code.", "dft": "Plane-wave PAW DFT in VASP 6.6.1, with a cutoff of 500 eV, the Γ point alone, Gaussian smearing of 0.01 eV and a dipole correction. Each gas is one molecule in a box, at the same cutoff. The PAW datasets are VASP's Cl_h, La_GW and O_GW_new, whose projectors are applied in real space on slabs. Structures were converged on r²SCAN+rVV10's own forces, to 0.03 eV/Å unless a doubt says otherwise, by our optimiser, in which a learned potential only chooses the next point. Each energy is then a single point from a fresh start, with its total moment held at a whole number. Where a closed shell on a slab had orbitals that polarise easily, or a narrow gap, a start with opposed moments was tried too, and a triplet if that won, if the gap was narrow or, in r²SCAN+rVV10, if one atom had filled and empty levels close together. A molecule with a small gap was tried at other total moments. Other methods began from r²SCAN+rVV10's moments, and on a slab kept an open shell's total. The lowest state is given, and that search can miss a lower one. The values in HSE06-D3(BJ), rev-vdW-DF2 and RPBE are such single points on r²SCAN+rVV10's structures, and not those methods' own minima or saddles. RPBE has no dispersion term, so can put a state that dispersion binds, as it does a large adsorbed molecule, far too high. Short launches in RPBE start each run, seed its spins, and print the charges of r²SCAN+rVV10's orbitals, which they then hold still. Their energies and forces, of which VASP can warn, aren't used. HSE06's exact exchange is on VASP's coarser grid (PRECFOCK = Fast), which by an estimate puts about 1% of such cases off by 0.02 to 0.05 eV, or over 10% of a small value.", "search": "Paths were searched with the potential PET-MAD (PET-MAD-S 1.6, learned from r²SCAN without spin), with D3(BJ) added. From 1 choice of reacting atoms it relaxed 80 poses with the bonds half made, tried to climb from 16 of them to saddles, and drove the bonds from 10 other starts, and found 10 paths, repeats included. One of the lowest paths was then tried in DFT. A lower path, or another reaction altogether, may exist. Any barrier between the gas and the path's start wasn't searched for in DFT. Beside those counts, a second search from 40 new starts, with another learned potential, offered DFT no further path. The lowest product was sought from poses of the whole gas, and then by 198 relaxations in another learned potential, with the fragments set down at random sites or as in like cases' products. DFT relaxed 2 of the forms that those searches gave. The times that are listed leave out those searches' runs on the potentials.", "zero_point_terms": "They are harmonic, from the vibrations of 11 atoms at and around the reacting bonds, with all the others held. DFT's are from central differences of 0.03 Å, which soften the turning of an X–H, so that a free H₂'s or HF's reads up to about 200i cm⁻¹. "}, "known_errors": ["This sort of step hasn't been checked against measurements. Where 17 saddles from the same search were set against experiments, mostly for small molecules on silicon and metals, r²SCAN+rVV10's energy from the gas was off by 0.38 eV on average (70% of their mean size), and too low in 16. These checks, and any counts of repeated searches, are from calculations in our DFT code, another code. The quickest 26 of 28 steps that were searched afresh in both codes had the same sort of outcome, though in one a search found only a part of the path. Their r²SCAN+rVV10 barriers and other energies differed by a mean 0.018 eV (under 2%), and by at most 0.05 eV but for two reaction energies (0.13 and 0.28 eV), whose searches probably found different products. The other 2 weren't compared.", "In a random 44 steps with a whole barrier, a harder search from another seed moved that by a mean 0.04 eV (3%), and lowered no highest saddle by over 0.05 eV, but in two it found only a barrier 0.3 or 0.5 eV (5 or 48%) higher. Of eight with a partial or stray path, it lowered one by 1.05 eV (75% of those barriers' mean). Of 11 with no barrier, it gave a saddle in one. ", "Energies are electronic ones, extrapolated to no smearing, with no zero-point, thermal or entropy terms and no spin–orbit coupling. They hold for this slab and coverage, and the slab's size wasn't varied for this case."], "reacting_bonds": {"mechanism_searched": "One Cl–Cl bond parts. The halves were drawn towards open atoms of the surface, but are free to end anywhere, or to part further.", "site_and_mechanism": "with Cl drawn to La and Cl to O", "bonds_to_break": ["Cl91–Cl92"], "pairs_that_the_search_drew_together": ["La73–Cl91", "O82–Cl92"]}, "outcome": "No barrier was found along this path. DFT followed it downhill to the reacted state. It starts 0.18 eV below the reactants apart, with the gas's nearest atom 3.5 Å from one of the surface's. At the path's end the molecule's bond is only stretched, by 27%. Its full parting wasn't followed, and may have a barrier, and a much lower product. The lowest product found is Cl (on 1 La and 1 O) + Cl (on 3 La).", "values": [{"quantity": "barrier from the path's start to its end", "definition": "No saddle was found, in r²SCAN+rVV10. The other methods didn't test that.", "eV": {"r²SCAN+rVV10": 0.0}}, {"quantity": "reaction energy", "definition": "The energy of the path's end less that of the reactants apart. It's negative where the step releases energy. The product is the minimum in which this path ends, and may not be the lowest.", "eV": {"r²SCAN+rVV10": -1.22, "HSE06-D3(BJ)": -1.17, "rev-vdW-DF2": -1.06, "RPBE": -0.27}, "agreement": "The slab's 3 methods with dispersion agree on the sign, and span 0.16 eV, or 13% of r²SCAN+rVV10's value. RPBE, without dispersion, has the same sign as r²SCAN+rVV10.", "zero_point_term_to_add_eV": {"r²SCAN+rVV10": 0.04}}, {"quantity": "reaction energy to the lowest product found", "definition": "The energy of the same bond's splitting, to the lowest product of a separate search over sites and conformers, which a learned potential proposed and DFT relaxed. No path to that product was calculated. This case's series take this value. In it Cl91 is bonded to La76, La73 and La75; Cl92 is bonded to O82, La73 and La74. The lowest product also has La58–O85 and La60–O87 formed, which its energy includes.", "eV": {"r²SCAN+rVV10": -1.54, "HSE06-D3(BJ)": -1.69, "rev-vdW-DF2": -1.24, "RPBE": -0.46}, "agreement": "The slab's 3 methods with dispersion agree on the sign, and span 0.45 eV, or 29% of r²SCAN+rVV10's value. RPBE, without dispersion, has the same sign as r²SCAN+rVV10."}], "states": {"about": "All of these are r²SCAN+rVV10's, unless a key names another method. An atom's number is its place in the cell, and a bonded neighbour is any atom within about 1.3 times the sum of the covalent radii, which at a saddle can be a mere contact. Energies count from the surface before the step, with any arriving gas far away. A slab's gap and edges are those of the whole thin slab at its k-points, surface states and underside included, so they aren't the material's own. Where a molecule has no bound empty level, its LUMO is a state of its box. The dipole is the whole cell's, and is positive where its positive end is on top. Bader's charges are from VASP's smooth valence density, in basins that critic2 found, and in tests lay up to 0.23 e from those of our DFT code (about 6% of Si's, and 10% of H's). ", "in_order": [{"state": "the surface before the step", "is": "a minimum", "bonded_neighbours_Å": {"La73": "O84 2.35, O82 2.35, O85 2.35, O64 2.72, O68 2.72, O67 2.72", "O82": "La73 2.35, La79 2.35, La74 2.35"}, "bader_charges_e": {"La73": 2.08, "O82": -1.37}, "gap_eV": {"r²SCAN+rVV10": 4.46, "HSE06-D3(BJ)": 5.38}, "band_edges_from_the_vacuum_eV": {"r²SCAN+rVV10": {"highest_filled": -5.8, "lowest_empty": -1.34}, "HSE06-D3(BJ)": {"highest_filled": -6.45, "lowest_empty": -1.07}}, "dipole_e_Å": 0.01}, {"state": "the arriving gas", "is": "a molecule of Cl₂", "lengths_Å": {"Cl91–Cl92": 1.99}, "bonded_neighbours_Å": {"Cl91": "Cl92 1.99", "Cl92": "Cl91 1.99"}, "bader_charges_e": {"Cl91": 0.0, "Cl92": 0.0}, "homo_lumo_gap_eV": {"r²SCAN+rVV10": 3.5, "HSE06-D3(BJ)": 4.8}}, {"state": "the path's start", "is": "no minimum, but the point from which DFT's free relaxation began, as the potential's search placed it", "energy_eV": -0.18, "lengths_Å": {"Cl91–Cl92": 1.99, "La73–Cl91": 5.21, "O82–Cl92": 3.47}}, {"state": "the path's end", "is": "a minimum", "energy_eV": -1.22, "lengths_Å": {"Cl91–Cl92": 2.52, "La73–Cl91": 4.55, "O82–Cl92": 1.83}, "bonded_neighbours_Å": {"La73": "O85 2.30, O84 2.31, O82 2.61, O68 2.61, O67 2.64, O64 2.65, Cl92 2.96", "O82": "Cl92 1.83, La74 2.45, La73 2.61, La79 2.61", "Cl91": "La81 2.90", "Cl92": "O82 1.83, La73 2.96, La79 2.96"}, "bader_charges_e": {"La73": 2.08, "O82": -1.01, "Cl91": -0.56, "Cl92": 0.03, "sum over the atoms from the gas": -0.53}, "gap_eV": {"r²SCAN+rVV10": 3.15, "HSE06-D3(BJ)": 4.28}, "dipole_e_Å": -0.54, "other_bonds_since_the_reactants": "La73–Cl92, La79–Cl92 and La81–Cl91 formed"}]}, "structures": {"about": "Positions in Å of the reacting groups and the atoms that hold them, with the vacuum along +z. The minima and saddles are r²SCAN+rVV10's. The slab is periodic in its plane, so two bonded atoms may be printed a cell apart.", "the path's start": "O64 0.00 0.02 14.18; O67 3.92 -0.01 14.16; O68 1.94 3.39 14.17; La73 1.95 1.14 15.69; La74 -0.01 4.54 15.67; La79 -1.97 1.14 15.68; La81 0.00 -2.27 15.67; O82 -0.02 2.28 16.32; O84 1.96 -1.13 16.27; O85 3.92 2.27 16.26; Cl91 1.76 0.61 20.87; Cl92 0.58 1.69 19.68", "the path's end": "O64 -0.01 0.21 14.19; O67 4.00 0.11 14.11; O68 1.86 3.36 14.23; La73 2.05 1.13 15.58; La74 -0.01 4.58 15.68; La79 -2.06 1.13 15.58; La81 0.00 -2.23 15.89; O82 0.00 2.33 16.64; O84 2.05 -1.16 15.92; O85 3.93 2.28 16.25; Cl91 0.00 -1.48 18.69; Cl92 0.00 0.82 17.68"}, "run_times": ["search for the step's paths with the learned potential PET-MAD and D3(BJ) (92 atoms): 1,274 s on 16 vCPUs (AMD EPYC).", "starts for a second search with the learned potential PET-MAD and D3(BJ) (92 atoms): 359 s on 8 vCPUs (AMD EPYC).", "searches for saddles and their ends with a learned potential, and not DFT (92 atoms): 40 s on one shared H100.", "r²SCAN+rVV10 relaxation in VASP, with the learned potential PET-MAD choosing the steps, 7 runs (90 to 92 atoms): 727 to 11,114 s each on 32 vCPUs (AMD EPYC, Intel Xeon).", "r²SCAN+rVV10 single point in VASP, after a rough start in RPBE, 8 runs (90 to 92 atoms): 588 to 6,388 s each on 32 vCPUs (AMD EPYC, Intel Xeon).", "r²SCAN+rVV10 relaxation of a molecule in VASP, with the learned potential PET-MAD choosing the steps (2 atoms): 92 s on 8 vCPUs (AMD EPYC).", "r²SCAN+rVV10 single point of a molecule in VASP, after a rough start in RPBE (2 atoms): 130 s on 8 vCPUs (AMD EPYC).", "r²SCAN+rVV10 search for saddles and their ends in VASP, with the learned potential PET-MAD choosing the steps (92 atoms): 3,686 s on 32 vCPUs (Intel Xeon).", "rev-vdW-DF2 single point in VASP, after a rough start in RPBE, 3 runs (90 to 92 atoms): 650 to 1,206 s each on 16 vCPUs (AMD EPYC, Intel Xeon).", "RPBE single point in VASP, after a rough start in RPBE, 3 runs (90 to 92 atoms): 428 to 829 s each on 16 vCPUs (AMD EPYC, Intel Xeon).", "HSE06-D3(BJ) single point in VASP, after a rough start in RPBE, 3 runs (90 to 92 atoms): 943 to 1,498 s each on 32 vCPUs (AMD EPYC).", "rev-vdW-DF2 single point of a molecule in VASP, after a rough start in RPBE (2 atoms): 137 s on 8 vCPUs (AMD EPYC).", "RPBE single point of a molecule in VASP, after a rough start in RPBE (2 atoms): 50 s on 8 vCPUs (AMD EPYC).", "HSE06-D3(BJ) single point of a molecule in VASP, after a rough start in RPBE (2 atoms): 31 s on 8 vCPUs (AMD EPYC).", "r²SCAN+rVV10 force constants by finite differences in VASP, 2 runs (90 to 92 atoms): 11,502 to 14,945 s each on 32 vCPUs (AMD EPYC).", "r²SCAN+rVV10 force constants by finite differences in VASP (2 atoms): 271 s on 8 vCPUs (AMD EPYC)."]}